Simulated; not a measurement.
{"material": "amorphous Hf₄₁Al₂₄Zr₂₄Si₁₁ oxide", "family": "amorphous high-κ oxides", "design": {"base": "Hf", "second": "Al", "second_percent": 24, "third": "Si", "third_percent": 11, "fourth": "Zr", "fourth_percent": 24, "nitrogen": 0}, "nominal_atomic_percent": {"Al": 8.33, "Hf": 14.24, "O": 65.28, "Si": 3.82, "Zr": 8.33}, "method": "The learned potential PET-MAD-S 1.6 cooled 6 melts of about 98 atoms (starting temperature 4200 to 4500 K) at 93 to 99 K/ps, with its pressure corrected to DFT's, to 45% of their starting temperature, and then to 300 K in a few ps. r²SCAN+rVV10 then relaxed each glass's atoms and volume at 0 K. Springs kept the hot anions from pairing. So fast a quench leaves more disorder than a real glass has, and the composition may really crystallise or unmix. VASP then calculated the cells in r²SCAN+rVV10 at one k-point, without spin. A cell counts as relaxed if no force is over 0.15 eV/Å. A learned potential proposes how the ions follow a strain or a field, and directions in which it slides are pinned. That can leave one cell's modulus a fifth too high. The moduli are Voigt's averages, an upper bound. Neighbours are counted within 1.32 times the cation's usual distance to its three nearest anions, and their means are over the cations. The mean bond length averages each kind of bond's median. The formation energy is from the elements' crystals and molecules, whose runs had their own cutoff and k-meshes, with no correction. The electrons' responses are plain r²SCAN's. The spectrum is of independent electrons on a finer mesh, with the empty bands raised by HSE06's shift. Tauc's line is fitted where α is 30,000 to 200,000 per cm, and no gap is given where it ends well below the cells' lowest transitions. The index is at 633 nm, from ε∞ in a finite field, with that spectrum's dispersion.", "check_against_measurements": {"summary": "Against measurements on dense films and bulk glasses of oxides and oxynitrides, this method's mean error, and its root-mean-square error in a change, were: density 1% low and 5% (45 cases); Young's modulus 18% low and 21% (29 cases); index 1% high and 3% (34 cases); dielectric constant κ 3% low and 37% (76 cases); Tauc gap 13% low and 23% (31 cases, and 1 with no value). Over amorphous materials of all sorts, they were 1% high and 2% for 50 bond lengths, and 1% high and 13% for 53 coordination numbers. No formation energy or thermal conductivity was compared.", "properties": {"density": {"bar": "met", "least_change_taken_as_resolved": "12%"}, "Young's modulus": {"bar": "missed, with an error in a change of 21% (23% among films), against a bar of 11% and 64% for predicting no change", "least_change_taken_as_resolved": "26%"}, "refractive index": {"bar": "missed, with an error in a change of 4.1% among films, against a bar of 3.5% and 19% for predicting no change", "least_change_taken_as_resolved": "7%"}, "dielectric constant κ": {"bar": "missed, with an error in a change of 37% (45% among films), against a bar of 15% and 90% for predicting no change", "least_change_taken_as_resolved": "57%"}, "Tauc gap": {"bar": "missed, with an error in a change of 23%, against a bar of 9% and 39% for predicting no change", "least_change_taken_as_resolved": "26%"}, "mean bond length": {"bar": "missed, with an error in a change of 2.7% among films, against a bar of 2% and 22% for predicting no change", "least_change_taken_as_resolved": "4%"}, "mean coordination number": {"bar": "missed, with an error in a change of 13% (15% among films), against a bar of 10% and 69% for predicting no change", "least_change_taken_as_resolved": "17%"}}}, "density_g_per_cm3": {"mean": 6.291, "standard_error": 0.027, "cells": 6}, "youngs_modulus_gpa": {"mean": 131.764, "standard_error": 4.071, "cells": 5}, "refractive_index": {"mean": 1.959, "standard_error": 0.004, "cells": 4}, "static_dielectric_constant": {"mean": 15.562, "standard_error": 1.039, "cells": 4}, "tauc_gap_ev": {"mean": 5.502, "standard_error": 0.077, "cells": 4}, "mean_coordination": {"mean": 5.652, "standard_error": 0.038, "cells": 6}, "mean_bond_length_angstrom": {"mean": 2.014, "standard_error": 0.003, "cells": 6}, "formation_energy_ev_per_atom": {"mean": -3.501, "standard_error": 0.006, "cells": 6}, "reuss_lower_bound_on_youngs_modulus_gpa": 119.803, "neighbours": {"Al": {"O": {"number": 4.542, "median_distance_angstrom": 1.794}}, "Hf": {"O": {"number": 6.357, "median_distance_angstrom": 2.106}}, "O": {"Al": {"number": 0.568, "median_distance_angstrom": 1.794}, "Hf": {"number": 1.391, "median_distance_angstrom": 2.106}, "Si": {"number": 0.245, "median_distance_angstrom": 1.633}, "Zr": {"number": 0.799, "median_distance_angstrom": 2.128}}, "Si": {"O": {"number": 4.087, "median_distance_angstrom": 1.633}}, "Zr": {"O": {"number": 6.265, "median_distance_angstrom": 2.128}}}, "spectrum": {"note": "Near and below the gap it includes the defect states that so fast a quench leaves.", "photon_energy_ev": [4.5, 5.0, 5.5, 6.0, 6.5, 7.0, 7.5, 8.0, 8.5], "epsilon_2": [0.0, 0.0, 0.037, 0.316, 1.125, 2.288, 3.325, 3.953, 4.317]}, "notes_on_the_results": {"remarks": ["Cell 4 gave no elastic constants. They came out unstable, which this method's noise can cause.", "HSE06's highest filled and lowest empty levels at Γ, which may be a defect's, lie 5.56, 5.25, 5.14, 5.18 eV apart in the cells. It puts the six levels on each side of the gap 1.17 eV further apart, on average, than r²SCAN does.", "Tauc's line is fitted to the cells' mean r²SCAN spectrum of independent electrons, raised by that much, where α is 30,000 to 200,000 cm⁻¹. α first reaches 10,000 cm⁻¹ at 5.65 eV and 100,000 cm⁻¹ at 6.35 eV.", "The cells' own indices are 1.946, 1.961, 1.965, 1.963, and those cells' mean density is 6.325 g/cm³."]}, "run_times": ["melt and quench on the learned potential PET-MAD-S 1.6 (with VASP's single points, to correct its pressure), 6 runs (98 atoms): 6,102 to 6,523 s each on 4 vCPUs (AMD EPYC).", "r²SCAN+rVV10 relaxation in VASP, 6 runs (98 atoms): 228 to 1,236 s each on 16 vCPUs (AMD EPYC, Intel Xeon).", "r²SCAN response to a field in VASP, 4 runs (98 atoms): 1,321 to 3,057 s each on 16 vCPUs (AMD EPYC).", "r²SCAN+rVV10 force constants in VASP, 4 runs (98 atoms): 581 to 715 s each on 16 vCPUs (AMD EPYC).", "r²SCAN+rVV10 elastic constants in VASP, 5 runs (98 atoms): 765 to 1,216 s each on 16 vCPUs (AMD EPYC).", "HSE06 levels in VASP, 4 runs (98 atoms): 212 to 237 s each on 16 vCPUs (AMD EPYC, Intel Xeon).", "r²SCAN optical spectrum in VASP, 4 runs (98 atoms): 658 to 880 s each on 16 vCPUs (AMD EPYC).", "r²SCAN+rVV10 elastic constants in VASP, with no result: 1,019 s on 16 vCPUs (AMD EPYC)."]}